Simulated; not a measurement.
{"formula": "CsDy2Cu3S5", "space_group": "Cmcm", "property": "elastic stiffness", "method": {"name": "r²SCAN, from the stresses under small strains with the atoms relaxed, at 0 K", "program": "our DFT code", "known_error": "In our tests of r²SCAN on semiconductors and insulators without moments, the bulk modulus was typically 6% from the measured one (167 crystals), and the shear modulus 4%, mostly too high (57)."}, "notes": ["The remaining notes are on the crystal's structure and ground state.", "Dy is calculated as trivalent, with its 4f electrons held in the core, so their moment and levels are left out. Its PAW file is pslibrary's, regenerated with an added f projector that was set by agreement with VASP.", "r²SCAN puts Cu's and Ag's filled d levels too high, so such a compound's gap is typically 0.6 to 1.1 eV too narrow, and can close."], "caution": "Some of these results are doubtful; see the notes after them.", "values": {"bulk_modulus_GPa": null, "shear_modulus_GPa": null, "young_modulus_GPa": null, "poisson_ratio": null, "elastically_stable": null, "elastic_constants_GPa": null, "density_g_per_cm3": 5.77}, "structure": {"cell": {"a": 3.949, "b": 14.008, "c": 16.821}, "sites": [["Cs", "4c", 0, 0.0629, 0.25], ["Dy", "8f", 0, 0.1926, 0.5917], ["Cu", "4c", 0, 0.3421, 0.25], ["Cu", "8f", 0, 0.4168, 0.5356], ["S", "4c", 0, 0.7698, 0.25], ["S", "8f", 0, 0.1683, 0.0679], ["S", "8f", 0, 0.4379, 0.1076]], "relaxed_in": "r²SCAN", "starting_structure": "a measured one from the Crystallography Open Database"}, "ground_state": {"method": "r²SCAN", "program": "our DFT code", "energy_above_hull_meV_per_atom": 0, "magnetic_order_without_4f_moments": "none"}, "notes_on_the_results": {"notes": ["A strain of about 1% moves atoms by up to 0.37 Å, too far for the stresses to be taken as linear in it, so there are no reliable elastic constants. The crystal is very soft along that motion, or unstable. Atoms of the site Cu1, counting that element's sites in the structure's order, move furthest, one of them roughly along c, under the strain ε₁ = +1%, ε₄ = +1.5% (x along a and y in the plane of a and b).", "A linear fit to the stresses all the same gives, in GPa, C₁₁ = 133, C₁₂ = 44.4, C₁₃ = 13.3, C₂₂ = 104, C₂₃ = 27.2, C₃₃ = 105, C₄₄ = −10.6, C₅₅ = 29.0, C₆₆ = 36.7 (atoms relaxed under strains of about 1%, x along a and y in the plane of a and b). By those the crystal would be mechanically unstable, but such a fit can't show that it is. These numbers may be far off, and don't count as results."]}, "run_times": {"this_property": ["Our DFT code, r²SCAN relaxation in a fixed cell for the elastic constants, 6 runs (22 atoms, 48 k-points): from 26 s (4 steps) to 64 s (7 steps) on 16 vCPUs, summing to 4.3 min."]}}